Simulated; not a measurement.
{"film": "amorphous In–Ga oxide (In:Ga = 1:2)", "defect": "one added H", "series": "Added H atoms in amorphous In–Ga oxide (In:Ga = 1:2), from site to site", "method": "Plane-wave PAW DFT in our DFT code, at the one k-point (¼, ¼, ¼) and at the film's own fixed lattice. r²SCAN found the structures, with the middle of a smooth cutoff at 330 eV in the searches and then at 540 eV. HSE06, DD-PBE0 and HISS are single points at those structures, at 510 eV. DD-PBE0 has 1/ε∞ = 0.284 of exact exchange, by the film's calculated ε∞, and HISS is a double range-separated hybrid. An even number of electrons was relaxed without spin, and then tested for a lower magnetic state in r²SCAN, but in the hybrids only at saddles with a narrow gap. \"HSE06, relaxed\" is no single point, but has each structure converged again in HSE06. At each charge DFT relaxed starting structures about the site, and for a full shell that stayed there a learned potential proposed more. The lowest form at the site was taken, which needn't be the lowest in the cell. Where hops were searched, it then settled, step by step, into any lower minimum that it reaches with its electrons kept, either over less than 0.2 eV or, if that minimum is no hop away, by a way no higher than its lowest hop. Values are for the settled form unless they say otherwise. H was searched throughout one sphere, of radius 3.5 Å about an O, so its forms lie at different places. At +1 it's a hydroxyl. At −1 it was searched as H⁻ on metal, and separately as a hydroxyl beside two electrons that metals trap within 4.2 Å of the H, and a level takes the lower of those in each method unless it says otherwise. That second search mostly began by drawing two metals together as the O between them made way. It had no learned potential, hops or settling, so how fast its form arises is unknown, and charge 0 wasn't started from it. A hop moves an O or H by over 1.5 Å to another site, or changes what an H is bonded to. It keeps any trapped electrons at every minimum and saddle on its way, and in r²SCAN has a barrier back of at least 0.15 eV. Its barrier is r²SCAN's highest saddle over the start, with no zero-point energy or correction for images. Where it has several, those within 0.1 eV of that one were tested too, and some lower ones, as where its prefactor is large. Its rate adds the waiting time over any of them that lengthens the wait by a quarter or more in some method. An untested one may still be the slowest. A rate is along that one way, and counts no time in any minimum but the start. A hop's end may fall further. A single hop may be undone, so these aren't the activation energies of diffusion. Climbing-image nudged elastic bands (NEBs) ran towards the likeliest neighbouring minima. A saddle was sought at each hump, and any that converged was relaxed down both sides, until saddles, or NEBs with no hump, joined the two ends, or a few rounds had run. The lowest hops found are given, with each sort of end in turn. Rates are from harmonic transition-state theory with quantum modes and no thermal expansion, times Skodje and Truhlar's tunnelling factor for a parabolic barrier. A prefactor is one saddle's rate divided by exp(−barrier/kT), so it includes the zero-point energy, which the barrier leaves out. Every method's rate has r²SCAN's prefactor, in which any other mode within 15 cm⁻¹ of zero counts as 15. The modes are the whole cell's, at the lower cutoff. Structures and charges are r²SCAN's. In, Ga and Zn count as bonded to O within 2.65, 2.35 and 2.5 Å, and to H within 2.45, 2.2 and 2.25. A bond to O is broken or made if it passes that by 0.15 Å on both sides. Coordinates are in Å from the O, the vacant site, the H or the middle of two H.", "film's_making": "The film is modelled by 8 cubic, periodic and stoichiometric cells of 180 atoms, with no surface and no hydrogen of their own. A learned potential cooled each from a melt, at 10 K/ps from 1,900 to 700 K, at no pressure. r²SCAN relaxed the cells to zero pressure, though a cube keeps a shear stress of about 1 GPa, and aged them: it put a vacancy (neutral, and +2) or a proton at each O, or a hydride beside each metal atom, relaxed, undid that and relaxed again, and kept any form that was over 0.04 eV lower with no O–O or metal–metal bond. A wider search can still find lower ones. A sputtered or ALD film isn't made so, and its structure may differ.", "known_errors": "At 34 sites r²SCAN's search was repeated with twice the effort and another seed. Of their 50 lowest barriers, 37 stayed within 0.05 eV. The rest moved by a median of 24%, and three several-fold, mostly as the defect began in another form. At the full cutoff and with opposite finite differences, 12 hops' r²SCAN prefactors moved by 0.08 of a decade (root mean square; 20%), but the harmonic approximation itself wasn't tested. Converged again in cells eight times as large, in r²SCAN at the lower cutoff, 61 barriers moved by 0.10 eV (root mean square; 12% of their mean), and most where the defect rearranges the film widely. Nine more had saddles whose filled level lay over r²SCAN's conduction edge or within 0.3 eV of it, and at least four of those ionised. Even with their electrons kept at the defect, the nine fell by 25% on average (17% in HSE06 at those structures), and two by over 75%. At the same structures, 31 r²SCAN barriers differed in VASP by 0.05 eV (root mean square; 6%). Against the RPA at the same structures, 36 barriers of defects with H were on average 12% lower in r²SCAN, and 7 to 8% in HSE06 and DD-PBE0, while HISS's scattered by 12%. For 24 of bare vacancies, the root mean square difference was 5% in HSE06 and DD-PBE0, 10% in r²SCAN and 14% in HISS. ", "lab_check": "We found no measurement of single hops in a film, or of H⁻'s, so only H⁺'s long-range diffusion was tested. For H⁺ in crystalline In₂O₃, HSE06's diffusivity at 450 °C was 6 times the measured one, within our bar of 30 times, but its activation energy was 44% (0.21 eV) too high, which misses our bar of 25%. In amorphous InGaZnO₄, HSE06's diffusivity (a geometric mean of eight cells) was off from four measured ones by a factor of 12 (from the logarithms' root mean square), within the bar of 30, being about 12 times too low at 100 °C and 19 times too high at 400. Its activation energy was 54% (0.44 eV) over the slope through those four, which misses the bar of 25%, and the other methods' were 46 to 68% over. The search was widened after the first comparison, in which HSE06 had a factor of 14 and 61%. The four are from one study, by way of a later paper's figure, of films rich in H whose ratio we took to be 1:1:1, and don't lie on one line: deuterium's slope up to 200 °C is 0.89 eV, and H's from 300 °C is 1.29. In crystalline ZnO, where we set no bar as measured slopes disagree, HSE06's diffusivity at 300 °C was about 85 times two measured ones, which traps may lower. Models of films' anneals and transistors' drift that were built on like calculations have missed their tests against measurements.", "cell": {"atoms": "In24 Ga48 O108", "side_Å": 13.1, "film's_density_g/cm³": 5.82}, "site": "cell 2, site 159, an O that was chosen at random, apart from its cell's others", "charges": [{"charge": "+1", "start": {"hydrogen_is": "a hydroxyl", "hydrogen": [{"nearest_O_Å": 1.0, "next_O_Å": 1.61, "between_those_O_Å": 2.58, "nearest_O's_metals": "In at 2.13 Å (6 O), In at 2.19 Å (5 O), In at 2.30 Å (6 O)", "Bader_charge_e": 0.62}]}, "search": "18 relaxations at neighbouring places, 15 NEBs and 23 saddles", "hops": [{"hop": "the proton moves to another O", "saddles_on_the_way": 1, "H_moves_Å": [2.53], "film's_change": {"furthest_move": "O by 0.42 Å"}, "saddle": {"its_unstable_mode_moves_most": "H", "hydrogen": [{"nearest_O_Å": 1.204, "next_O_Å": 1.31, "between_those_O_Å": 2.51, "nearest_O's_metals": "Ga at 1.92 Å (4 O), In at 2.25 Å (5 O), Ga at 2.31 Å (5 O)", "Bader_charge_e": 0.61}], "atoms_within_3.5_Å_of_the_moving_H_xyz": "H 0.00 0.00 0.00; O 0.30 -1.11 0.37; O -0.13 1.26 -0.33; Ga 2.15 -0.57 0.46; In -1.61 -1.55 1.46; O 1.98 0.90 1.57; O -0.75 -0.46 -2.56; In 1.09 1.42 -2.05; O 2.39 -0.17 -1.36; In -1.94 1.36 -1.61; O -1.40 0.18 2.56; O -2.81 -0.47 -1.01; In 0.60 0.54 3.08; Ga 0.10 -3.28 -0.36; In -0.43 3.35 0.53", "imaginary_wavenumber_cm⁻¹": 1092}, "end": {"hydrogen_is": "a hydroxyl", "hydrogen": [{"nearest_O_Å": 1.032, "next_O_Å": 1.63, "between_those_O_Å": 2.66, "nearest_O's_metals": "Ga at 1.97 Å (4 O), Ga at 2.08 Å (5 O), In at 2.37 Å (5 O)", "Bader_charge_e": 0.63}]}, "end_over_the_start_eV": {"r²SCAN": 0.44, "HSE06": 0.41, "DD-PBE0": 0.41, "HISS": 0.39, "HSE06, relaxed": 0.41}, "barrier_eV": {"r²SCAN": 0.9, "HSE06": 0.95, "DD-PBE0": 0.97, "HISS": 1.02, "HSE06, relaxed": 0.95}, "barrier's_range_across_methods": {"eV": 0.12, "percent_of_their_mean": 13}, "zero-point_change_eV": -0.12, "rates": {"100 °C": {"prefactor_THz": 1100.0, "log10_of_the_rate_per_second": {"r²SCAN": 2.9, "HSE06": 2.2, "DD-PBE0": 1.9, "HISS": 1.2, "HSE06, relaxed": 2.1}, "range_in_decades": 1.7, "H's_rate_over_D's": 5.1}, "250 °C": {"prefactor_THz": 270.0, "log10_of_the_rate_per_second": {"r²SCAN": 5.7, "HSE06": 5.3, "DD-PBE0": 5.1, "HISS": 4.6, "HSE06, relaxed": 5.2}, "range_in_decades": 1.2, "H's_rate_over_D's": 2.9}, "400 °C": {"prefactor_THz": 140.0, "log10_of_the_rate_per_second": {"r²SCAN": 7.4, "HSE06": 7.1, "DD-PBE0": 6.9, "HISS": 6.5, "HSE06, relaxed": 7.0}, "range_in_decades": 0.9, "H's_rate_over_D's": 2.3}}}, {"hop": "the proton moves to another O", "saddles_on_the_way": 1, "H_moves_Å": [2.81], "film's_change": {"furthest_move": "O by 0.37 Å"}, "saddle": {"its_unstable_mode_moves_most": "H", "hydrogen": [{"nearest_O_Å": 1.214, "next_O_Å": 1.25, "between_those_O_Å": 2.42, "nearest_O's_metals": "Ga at 1.84 Å (4 O), In at 2.12 Å (5 O)", "Bader_charge_e": 0.6}], "atoms_within_3.5_Å_of_the_moving_H_xyz": "H 0.00 0.00 0.00; O -0.22 -0.70 -0.97; O 0.19 1.03 0.67; In -1.62 1.63 -0.32; In 1.54 1.58 -0.81; O -2.54 -0.23 0.11; Ga -1.86 -1.52 -1.20; O 0.91 -1.65 1.92; O 2.75 -0.15 -0.11; O -0.25 2.25 -1.81; Ga 2.43 -0.57 1.70; In 1.16 -1.59 -2.31; O 1.57 0.56 -2.90; In -1.09 -1.60 2.75; O 0.96 -3.16 -0.85; Ga 0.68 -3.29 0.98", "imaginary_wavenumber_cm⁻¹": 1047}, "end": {"hydrogen_is": "a hydroxyl", "hydrogen": [{"nearest_O_Å": 0.983, "next_O_Å": 1.92, "between_those_O_Å": 2.9, "nearest_O's_metals": "Ga at 1.94 Å (5 O), In at 2.17 Å (5 O)", "Bader_charge_e": 0.61}]}, "end_over_the_start_eV": {"r²SCAN": 0.01, "HSE06": -0.04, "DD-PBE0": -0.05, "HISS": -0.08, "HSE06, relaxed": -0.04}, "barrier_eV": {"r²SCAN": 0.93, "HSE06": 0.93, "DD-PBE0": 0.95, "HISS": 1.01, "HSE06, relaxed": 0.92}, "barrier's_range_across_methods": {"eV": 0.08, "percent_of_their_mean": 9}, "zero-point_change_eV": -0.12, "rates": {"100 °C": {"prefactor_THz": 2600.0, "log10_of_the_rate_per_second": {"r²SCAN": 2.8, "HSE06": 2.9, "DD-PBE0": 2.6, "HISS": 1.8, "HSE06, relaxed": 2.9}, "range_in_decades": 1.1, "H's_rate_over_D's": 4.7}, "250 °C": {"prefactor_THz": 770.0, "log10_of_the_rate_per_second": {"r²SCAN": 5.9, "HSE06": 5.9, "DD-PBE0": 5.7, "HISS": 5.2, "HSE06, relaxed": 6.0}, "range_in_decades": 0.8, "H's_rate_over_D's": 2.8}, "400 °C": {"prefactor_THz": 430.0, "log10_of_the_rate_per_second": {"r²SCAN": 7.6, "HSE06": 7.7, "DD-PBE0": 7.5, "HISS": 7.1, "HSE06, relaxed": 7.7}, "range_in_decades": 0.6, "H's_rate_over_D's": 2.2}}}, {"hop": "the proton moves to another O", "saddles_on_the_way": 1, "H_moves_Å": [2.35], "film's_change": {"furthest_move": "In by 0.76 Å", "move_over_0.5_Å": "1 In and 2 O", "bonds_broken": "3 In–O"}, "saddle": {"its_unstable_mode_moves_most": "H", "hydrogen": [{"nearest_O_Å": 1.017, "next_O_Å": 1.49, "between_those_O_Å": 2.49, "nearest_O's_metals": "In at 2.13 Å (6 O), In at 2.15 Å (5 O), In at 2.49 Å (5 O)", "Bader_charge_e": 0.61}], "atoms_within_3.5_Å_of_the_moving_H_xyz": "H 0.00 0.00 0.00; O -0.95 -0.37 0.03; O 1.37 0.41 -0.42; In -0.16 -1.22 -1.75; In -1.55 1.39 1.09; In 1.97 0.34 1.55; O 0.85 -1.39 1.99; O 0.19 1.68 2.04; O 1.31 -2.49 -0.89; O -1.77 -0.16 -2.66; Ga 1.02 -2.89 0.94; Ga 2.71 0.61 -1.62; In -3.13 -0.62 -1.14; O -3.36 0.53 0.50", "imaginary_wavenumber_cm⁻¹": 80}, "end": {"hydrogen_is": "a hydroxyl", "hydrogen": [{"nearest_O_Å": 0.997, "next_O_Å": 1.65, "between_those_O_Å": 2.62, "nearest_O's_metals": "Ga at 1.85 Å (4 O), In at 2.09 Å (5 O)", "Bader_charge_e": 0.62}]}, "end_over_the_start_eV": {"r²SCAN": 0.69, "HSE06": 0.52, "DD-PBE0": 0.49, "HISS": 0.37, "HSE06, relaxed": 0.52}, "barrier_eV": {"r²SCAN": 0.94, "HSE06": 0.83, "DD-PBE0": 0.8, "HISS": 0.73, "HSE06, relaxed": 0.83}, "barrier's_range_across_methods": {"eV": 0.21, "percent_of_their_mean": 25}, "zero-point_change_eV": 0.01, "rates": {"100 °C": {"prefactor_THz": 4.7, "log10_of_the_rate_per_second": {"r²SCAN": 0.0, "HSE06": 1.5, "DD-PBE0": 1.8, "HISS": 2.9, "HSE06, relaxed": 1.5}, "range_in_decades": 2.8, "H's_rate_over_D's": 1.1}, "250 °C": {"prefactor_THz": 5.1, "log10_of_the_rate_per_second": {"r²SCAN": 3.7, "HSE06": 4.8, "DD-PBE0": 5.0, "HISS": 5.7, "HSE06, relaxed": 4.7}, "range_in_decades": 2.0, "H's_rate_over_D's": 1.1}, "400 °C": {"prefactor_THz": 5.2, "log10_of_the_rate_per_second": {"r²SCAN": 5.7, "HSE06": 6.5, "DD-PBE0": 6.7, "HISS": 7.3, "HSE06, relaxed": 6.5}, "range_in_decades": 1.6, "H's_rate_over_D's": 1.1}}}]}, {"charge": "−1", "start": {"hydrogen_is": "H on metal", "hydrogen": [{"nearest_O_Å": 2.378, "its_metals": "In at 1.75 Å (5 O), In at 1.98 Å (4 O)", "Bader_charge_e": -0.4}]}, "search": "22 relaxations at neighbouring places, 11 NEBs and 15 saddles", "ionising": "It can give electrons to the conduction band, as it becomes a hydroxyl. In r²SCAN the lowest such way found has its top 1.02 eV over the start. That is only an upper bound, and has no rate, since the band lies well over its true edge at this k-point.", "hops": [{"hop": "H moves among the metals", "saddles_on_the_way": 1, "H_moves_Å": [2.88], "film's_change": {"furthest_move": "O by 1.60 Å", "move_over_0.5_Å": "1 O", "bonds_broken": "1 In–O", "bonds_made": "1 In–O"}, "saddle": {"its_unstable_mode_moves_most": "O", "hydrogen": [{"nearest_O_Å": 2.36, "its_metals": "In at 1.81 Å (5 O), In at 2.13 Å (6 O)", "Bader_charge_e": -0.43}], "moving_O's_metals": "Ga at 1.81 Å (5 O), In at 2.02 Å (5 O)", "atoms_within_3.5_Å_of_the_moving_O_xyz": "O 0.00 0.00 0.00; Ga 1.13 0.31 1.38; In -1.24 -0.89 -1.33; O -2.63 -0.72 0.66; O -0.15 1.18 2.55; O 2.78 -0.31 0.42; In -2.04 1.11 1.72; In 2.23 -1.96 -0.62; O -0.67 -2.11 2.19; O -1.75 0.99 -2.38; O 2.14 1.96 1.39; H -0.54 -1.07 -3.00; O 1.79 -0.74 2.80", "imaginary_wavenumber_cm⁻¹": 135}, "end": {"hydrogen_is": "H on metal", "hydrogen": [{"nearest_O_Å": 2.401, "its_metals": "In at 1.83 Å (5 O), In at 2.21 Å (6 O)", "Bader_charge_e": -0.45}]}, "end_over_the_start_eV": {"r²SCAN": 0.31, "HSE06": 0.27, "DD-PBE0": 0.26, "HISS": 0.28, "HSE06, relaxed": 0.27}, "barrier_eV": {"r²SCAN": 0.68, "HSE06": 0.63, "DD-PBE0": 0.62, "HISS": 0.6, "HSE06, relaxed": 0.64}, "barrier's_range_across_methods": {"eV": 0.08, "percent_of_their_mean": 13}, "zero-point_change_eV": -0.01, "rates": {"100 °C": {"prefactor_THz": 5.4, "log10_of_the_rate_per_second": {"r²SCAN": 3.5, "HSE06": 4.2, "DD-PBE0": 4.3, "HISS": 4.6, "HSE06, relaxed": 4.1}, "range_in_decades": 1.1, "H's_rate_over_D's": 1.1}, "250 °C": {"prefactor_THz": 5.4, "log10_of_the_rate_per_second": {"r²SCAN": 6.2, "HSE06": 6.7, "DD-PBE0": 6.8, "HISS": 6.9, "HSE06, relaxed": 6.6}, "range_in_decades": 0.8, "H's_rate_over_D's": 1.0}, "400 °C": {"prefactor_THz": 5.4, "log10_of_the_rate_per_second": {"r²SCAN": 7.6, "HSE06": 8.0, "DD-PBE0": 8.1, "HISS": 8.2, "HSE06, relaxed": 8.0}, "range_in_decades": 0.6, "H's_rate_over_D's": 1.0}}}, {"hop": "from H on metal to a hydroxyl", "saddles_on_the_way": 1, "H_moves_Å": [2.01], "film's_change": {"furthest_move": "O by 0.42 Å"}, "saddle": {"its_unstable_mode_moves_most": "H", "hydrogen": [{"nearest_O_Å": 1.327, "next_O_Å": 2.2, "between_those_O_Å": 2.85, "nearest_O's_metals": "Ga at 1.93 Å (4 O), In at 2.17 Å (5 O), In at 2.18 Å (4 O)", "its_metals": "In at 2.05 Å (4 O), In at 2.20 Å (4 O)", "Bader_charge_e": 0.12}], "atoms_within_3.5_Å_of_the_moving_H_xyz": "H 0.00 0.00 0.00; O 0.79 -1.01 0.34; In -1.11 1.68 -0.39; In 2.10 0.64 -0.21; O -1.43 -0.85 -1.44; In -0.42 -1.51 2.07; O 1.32 0.67 -2.15; O -0.75 0.49 2.78; Ga 1.17 -2.62 -0.65; In -0.12 -0.83 -3.05; O -2.30 -1.86 1.32; O -0.36 3.30 0.79", "imaginary_wavenumber_cm⁻¹": 1408}, "end": {"hydrogen_is": "a hydroxyl", "hydrogen": [{"nearest_O_Å": 0.972, "next_O_Å": 2.3, "between_those_O_Å": 2.84, "nearest_O's_metals": "In at 2.14 Å (6 O), In at 2.23 Å (6 O), In at 2.32 Å (5 O)", "Bader_charge_e": 0.55}], "trapped_electrons": {"of_the_highest_filled_level": "In with 4 O has 27% (and gains 0.82 e), In with 4 O has 7% (and gains 0.22 e)", "closest_of_those_metals": "In–In at 3.16 Å, against 3.51 in the perfect film"}}, "end_over_the_start_eV": {"r²SCAN": -0.39, "HSE06": -0.42, "DD-PBE0": -0.37, "HISS": -0.23, "HSE06, relaxed": -0.44}, "barrier_eV": {"r²SCAN": 1.07, "HSE06": 1.12, "DD-PBE0": 1.19, "HISS": 1.41, "HSE06, relaxed": 1.13}, "barrier's_range_across_methods": {"eV": 0.34, "percent_of_their_mean": 28}, "zero-point_change_eV": -0.1, "rates": {"100 °C": {"prefactor_THz": 710.0, "log10_of_the_rate_per_second": {"HSE06": -0.3, "DD-PBE0": -1.2, "HISS": -4.2, "HSE06, relaxed": -0.4}, "range_in_decades": 3.9, "H's_rate_over_D's": 6.4}, "250 °C": {"prefactor_THz": 130.0, "log10_of_the_rate_per_second": {"HSE06": 3.3, "DD-PBE0": 2.7, "HISS": 0.5, "HSE06, relaxed": 3.2}, "range_in_decades": 2.8, "H's_rate_over_D's": 2.6}, "400 °C": {"prefactor_THz": 73.0, "log10_of_the_rate_per_second": {"HSE06": 5.4, "DD-PBE0": 5.0, "HISS": 3.3, "HSE06, relaxed": 5.4}, "range_in_decades": 2.1, "H's_rate_over_D's": 2.0}}, "notes": ["At the saddle, in r²SCAN, the highest filled level lies over the conduction edge or within 0.3 eV of it, so in a larger cell the band may take its electrons.", "At the end, in r²SCAN, the highest filled level lies over the conduction edge or within 0.3 eV of it, so in a larger cell the band may take its electrons."]}]}], "note_on_the_runs": "A run of rough relaxations has up to four, with the time of all and the steps of the longest.", "run_times": ["rough r²SCAN relaxations of a search, in our DFT code, 11 runs (181 atoms): 175 to 1,380 s each on 4 vCPUs (AMD EPYC, Intel Xeon).", "rough r²SCAN bands, with their saddles and descents, in our DFT code, 26 runs (181 atoms): 271 to 1,985 s each on 8 vCPUs (AMD EPYC, Intel Xeon).", "r²SCAN saddle search and single point, in our DFT code, 6 runs (181 atoms): 347 to 435 s each on 8 vCPUs (AMD EPYC, Intel Xeon).", "single points in HSE06, DD-PBE0, HISS, with the search for lower states, in our DFT code, 10 runs (181 atoms): 43 to 78 s each on one H100.", "HSE06 saddle search and single point, in our DFT code, 5 runs (181 atoms): 33 to 44 s each on one H100.", "r²SCAN relaxation and single point, in our DFT code, 5 runs (181 atoms): 242 to 343 s each on 8 vCPUs (AMD EPYC, Intel Xeon).", "HSE06 relaxation and single point, in our DFT code, 5 runs (181 atoms): 25 to 33 s each on one H100.", "the whole cell's rough r²SCAN force constants, by finite differences, in our DFT code, 7 runs (181 atoms): 207 to 325 s each on one H100."]}